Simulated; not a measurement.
{"series": "Hyperfine couplings: single H atoms in oxygen vacancies in amorphous In–Ga–Zn oxide (In:Ga:Zn = 2:1:3)", "what_changes": "the site", "about": "These values are gathered from the members' own records, and the series may have further members that aren't given here. A pair of members is compared in the methods that have both. The methods disagree on it if two put it in opposite orders, each by more than any stated margin, and it's otherwise too close to tell if one is within that margin. Signs are counted likewise. A percentage is null where the mean size is within the margin. Agreement between methods doesn't show that they're right.", "quantities": [{"quantity": "the standard deviation of the whole ESR pattern at charge 0 (with one electron trapped on metals), in mT", "methods_and_checks": ["Plane-wave PAW DFT in VASP 6.6.1, with the potentials In_d, Ga_d_GW, Zn, O and H, at 450 eV, in a periodic amorphous cell of about 72 metal atoms, made self-consistent at the one k-point (¼, ¼, ¼). Each run begins with a rough one in PBEsol, which in a charged cell gives a BRMIX warning, as it starts from neutral atoms. Every run is a single point at a structure that r²SCAN relaxed in our DFT code, in a cell that a learned potential had quenched. A defect's structure is a minimum from a search about one site. It needn't be the lowest there, nor its charge the stable one. The cell has one defect for about 100 O, and a uniform background cancels any charge. Its O are matched to the perfect film's by the least movement, which also names any vacant site, and a distance from the defect is from the nearest of that site and its H. r²SCAN and LAK are meta-GGAs, and HSE06 is a screened hybrid. A hyperfine coupling, as ESR or ENDOR sees it, is between the cell's one unpaired electron and a nucleus, with the atoms at rest, scalar relativity and no spin–orbit coupling. It has an isotropic (Fermi contact) part and a dipolar one, and its principal values include both. The core's polarisation is included for O, and left out for the metals. The nuclear g-factors are 5.586 for ¹H, −0.758 for ¹⁷O, 1.231 for ¹¹⁵In, 1.344 for ⁶⁹Ga and 0.350 for ⁶⁷Zn, from PySCF's table. An atom's spin is that within its own sphere, so the atoms' spins add up to less than one, and H's small sphere holds only about 37% of a neutral H atom's. The spread is the share of the atoms over which the spin lies, by the participation ratio of their spins' sizes. The pattern's standard deviation is that in field of all the ESR lines together, resolved splittings included, from the couplings of all the cell's In, Ga and H, taken as those isotopes, over all directions, at a g of 2 and in a much greater field. It isn't one line's width, and where one nucleus gives most of it, ESR may see separate lines. In, Ga and Zn count as bonded to O within 2.65, 2.35 and 2.5 Å, and to H within 2.45, 2.2 and 2.25, and H to O within 1.3. Such a form is almost never the stable one, and many sites have none. Of about 2,100, 99% lay over the mean of the two neighbouring charges in HSE06, and a neutral H atom by 1.7 to 3.2 eV. In eight small radicals in r²SCAN, each element's largest principal values were on average within 3% of those of PySCF with all electrons. In another, whose spin lies in a p orbital of O, r²SCAN's isotropic part there was 50% too large, and HSE06's 4%. At a Zn with spin in its d shell, the core's term that is left out can exceed the isotropic coupling. In six defects' cells in r²SCAN, four k-points moved the largest isotropic coupling by at most 3%, though in three the gap closed, so a larger cell, which wasn't tried, might not hold the electron so. LAK's and HSE06's values are at r²SCAN's structure, and would differ at their own. No second code has repeated a film. Against the largest principal values at ten nuclei, of interstitial Zn in ZnSe, H in CaF₂, muonium in MgO and the radicals ZnH, GaO and InO, HSE06's median miss was 5%, with eight within 30%, which passes our bars of 15% and three quarters. r²SCAN's was 5%, and LAK's 6%. But the only Ga and In among them, in GaO and InO, were 46 and 68% too small in HSE06, 30 and 44% in r²SCAN, and 10 and 12% in LAK. We found no measured coupling of a vacancy, or in a film."], "members": [{"member": "cell 1, site 112", "note": "Its form is a separate and much higher structure.", "r²SCAN": 141.8, "LAK": 140.8, "HSE06": 151.3}, {"member": "cell 1, site 117", "note": "Its form is shallow in r²SCAN, and may ionise in a larger cell.", "r²SCAN": 240.4, "LAK": 239.5, "HSE06": 253.2}, {"member": "cell 1, site 143", "note": "Its form is shallow in r²SCAN, and may ionise in a larger cell.", "r²SCAN": 18.9, "LAK": 14.5, "HSE06": 17.4}, {"member": "cell 2, site 126", "note": "Its form is a separate and much higher structure. Its form relaxes to another structure in HSE06."}, {"member": "cell 3, site 151", "note": "Its form is shallow in r²SCAN, and may ionise in a larger cell. Its form relaxes to another structure in HSE06.", "r²SCAN": 472.1, "LAK": 490.1, "HSE06": 518.9}, {"member": "cell 4, site 109", "note": "Its form is a separate and much higher structure."}, {"member": "cell 4, site 117", "note": "Its form is shallow in r²SCAN, and may ionise in a larger cell.", "r²SCAN": 519.3, "LAK": 550.8, "HSE06": 563.8}, {"member": "cell 5, site 154", "note": "Its form is shallow in r²SCAN, and may ionise in a larger cell.", "r²SCAN": 297.0, "LAK": 296.9, "HSE06": 342.1}, {"member": "cell 6, site 136", "note": "Its form is shallow in r²SCAN, and may ionise in a larger cell.", "r²SCAN": 65.3, "LAK": 67.2, "HSE06": 67.3}, {"member": "cell 7, site 80", "r²SCAN": 264.2, "LAK": 264.9, "HSE06": 282.4}]}, {"quantity": "⁶⁹Ga's isotropic coupling at the metal with the most spin at charge 0 (with one electron trapped on metals), in MHz", "methods_and_checks": ["Plane-wave PAW DFT in VASP 6.6.1, with the potentials In_d, Ga_d_GW, Zn, O and H, at 450 eV, in a periodic amorphous cell of about 72 metal atoms, made self-consistent at the one k-point (¼, ¼, ¼). Each run begins with a rough one in PBEsol, which in a charged cell gives a BRMIX warning, as it starts from neutral atoms. Every run is a single point at a structure that r²SCAN relaxed in our DFT code, in a cell that a learned potential had quenched. A defect's structure is a minimum from a search about one site. It needn't be the lowest there, nor its charge the stable one. The cell has one defect for about 100 O, and a uniform background cancels any charge. Its O are matched to the perfect film's by the least movement, which also names any vacant site, and a distance from the defect is from the nearest of that site and its H. r²SCAN and LAK are meta-GGAs, and HSE06 is a screened hybrid. A hyperfine coupling, as ESR or ENDOR sees it, is between the cell's one unpaired electron and a nucleus, with the atoms at rest, scalar relativity and no spin–orbit coupling. It has an isotropic (Fermi contact) part and a dipolar one, and its principal values include both. The core's polarisation is included for O, and left out for the metals. The nuclear g-factors are 5.586 for ¹H, −0.758 for ¹⁷O, 1.231 for ¹¹⁵In, 1.344 for ⁶⁹Ga and 0.350 for ⁶⁷Zn, from PySCF's table. An atom's spin is that within its own sphere, so the atoms' spins add up to less than one, and H's small sphere holds only about 37% of a neutral H atom's. The spread is the share of the atoms over which the spin lies, by the participation ratio of their spins' sizes. The pattern's standard deviation is that in field of all the ESR lines together, resolved splittings included, from the couplings of all the cell's In, Ga and H, taken as those isotopes, over all directions, at a g of 2 and in a much greater field. It isn't one line's width, and where one nucleus gives most of it, ESR may see separate lines. In, Ga and Zn count as bonded to O within 2.65, 2.35 and 2.5 Å, and to H within 2.45, 2.2 and 2.25, and H to O within 1.3. Such a form is almost never the stable one, and many sites have none. Of about 2,100, 99% lay over the mean of the two neighbouring charges in HSE06, and a neutral H atom by 1.7 to 3.2 eV. In eight small radicals in r²SCAN, each element's largest principal values were on average within 3% of those of PySCF with all electrons. In another, whose spin lies in a p orbital of O, r²SCAN's isotropic part there was 50% too large, and HSE06's 4%. At a Zn with spin in its d shell, the core's term that is left out can exceed the isotropic coupling. In six defects' cells in r²SCAN, four k-points moved the largest isotropic coupling by at most 3%, though in three the gap closed, so a larger cell, which wasn't tried, might not hold the electron so. LAK's and HSE06's values are at r²SCAN's structure, and would differ at their own. No second code has repeated a film. Against the largest principal values at ten nuclei, of interstitial Zn in ZnSe, H in CaF₂, muonium in MgO and the radicals ZnH, GaO and InO, HSE06's median miss was 5%, with eight within 30%, which passes our bars of 15% and three quarters. r²SCAN's was 5%, and LAK's 6%. But the only Ga and In among them, in GaO and InO, were 46 and 68% too small in HSE06, 30 and 44% in r²SCAN, and 10 and 12% in LAK. We found no measured coupling of a vacancy, or in a film."], "members": [{"member": "cell 1, site 112, Ga 34 (3 O)", "note": "Its form is a separate and much higher structure.", "r²SCAN": 969.0, "LAK": 1010.0, "HSE06": 996.0}, {"member": "cell 6, site 136, Ga 30 (3 O)", "note": "Its form is shallow in r²SCAN, and may ionise in a larger cell.", "r²SCAN": 1538.0, "LAK": 1620.0, "HSE06": 1617.0}], "agreement": {"all methods": {"on_each_member's_sign": {"agree": 2, "disagree": 0}, "on_each_pair's_order": {"agree": 1, "disagree": 0}}, "LAK against r²SCAN": {"on_each_member's_sign": {"agree": 2, "disagree": 0}, "on_each_pair's_order": {"agree": 1, "disagree": 0}, "mean_difference": 61.5, "mean_absolute_difference_as_percent_of_the_mean_size": 4.9, "mean_absolute_difference_in_changes_between_members_as_percent_of_their_mean_size": 7.2}, "HSE06 against r²SCAN": {"on_each_member's_sign": {"agree": 2, "disagree": 0}, "on_each_pair's_order": {"agree": 1, "disagree": 0}, "mean_difference": 53.0, "mean_absolute_difference_as_percent_of_the_mean_size": 4.2, "mean_absolute_difference_in_changes_between_members_as_percent_of_their_mean_size": 9.1}}}, {"quantity": "¹H's isotropic coupling at an H that isn't a hydroxyl's at charge 0 (with one electron trapped on metals), in MHz", "methods_and_checks": ["Plane-wave PAW DFT in VASP 6.6.1, with the potentials In_d, Ga_d_GW, Zn, O and H, at 450 eV, in a periodic amorphous cell of about 72 metal atoms, made self-consistent at the one k-point (¼, ¼, ¼). Each run begins with a rough one in PBEsol, which in a charged cell gives a BRMIX warning, as it starts from neutral atoms. Every run is a single point at a structure that r²SCAN relaxed in our DFT code, in a cell that a learned potential had quenched. A defect's structure is a minimum from a search about one site. It needn't be the lowest there, nor its charge the stable one. The cell has one defect for about 100 O, and a uniform background cancels any charge. Its O are matched to the perfect film's by the least movement, which also names any vacant site, and a distance from the defect is from the nearest of that site and its H. r²SCAN and LAK are meta-GGAs, and HSE06 is a screened hybrid. A hyperfine coupling, as ESR or ENDOR sees it, is between the cell's one unpaired electron and a nucleus, with the atoms at rest, scalar relativity and no spin–orbit coupling. It has an isotropic (Fermi contact) part and a dipolar one, and its principal values include both. The core's polarisation is included for O, and left out for the metals. The nuclear g-factors are 5.586 for ¹H, −0.758 for ¹⁷O, 1.231 for ¹¹⁵In, 1.344 for ⁶⁹Ga and 0.350 for ⁶⁷Zn, from PySCF's table. An atom's spin is that within its own sphere, so the atoms' spins add up to less than one, and H's small sphere holds only about 37% of a neutral H atom's. The spread is the share of the atoms over which the spin lies, by the participation ratio of their spins' sizes. The pattern's standard deviation is that in field of all the ESR lines together, resolved splittings included, from the couplings of all the cell's In, Ga and H, taken as those isotopes, over all directions, at a g of 2 and in a much greater field. It isn't one line's width, and where one nucleus gives most of it, ESR may see separate lines. In, Ga and Zn count as bonded to O within 2.65, 2.35 and 2.5 Å, and to H within 2.45, 2.2 and 2.25, and H to O within 1.3. Such a form is almost never the stable one, and many sites have none. Of about 2,100, 99% lay over the mean of the two neighbouring charges in HSE06, and a neutral H atom by 1.7 to 3.2 eV. In eight small radicals in r²SCAN, each element's largest principal values were on average within 3% of those of PySCF with all electrons. In another, whose spin lies in a p orbital of O, r²SCAN's isotropic part there was 50% too large, and HSE06's 4%. At a Zn with spin in its d shell, the core's term that is left out can exceed the isotropic coupling. In six defects' cells in r²SCAN, four k-points moved the largest isotropic coupling by at most 3%, though in three the gap closed, so a larger cell, which wasn't tried, might not hold the electron so. LAK's and HSE06's values are at r²SCAN's structure, and would differ at their own. No second code has repeated a film. Against the largest principal values at ten nuclei, of interstitial Zn in ZnSe, H in CaF₂, muonium in MgO and the radicals ZnH, GaO and InO, HSE06's median miss was 5%, with eight within 30%, which passes our bars of 15% and three quarters. r²SCAN's was 5%, and LAK's 6%. But the only Ga and In among them, in GaO and InO, were 46 and 68% too small in HSE06, 30 and 44% in r²SCAN, and 10 and 12% in LAK. We found no measured coupling of a vacancy, or in a film."], "members": [{"note": "Its form is a separate and much higher structure.", "r²SCAN": 131.0, "LAK": 122.0, "HSE06": 124.0}, {"note": "Its form is shallow in r²SCAN, and may ionise in a larger cell.", "r²SCAN": 96.0, "LAK": 91.0, "HSE06": 91.0}, {"note": "Its form is shallow in r²SCAN, and may ionise in a larger cell.", "r²SCAN": 91.0, "LAK": 84.0, "HSE06": 76.0}, {"note": "Its form is a separate and much higher structure. Its form relaxes to another structure in HSE06."}, {"note": "Its form is shallow in r²SCAN, and may ionise in a larger cell. Its form relaxes to another structure in HSE06.", "r²SCAN": 34.0, "LAK": 32.0, "HSE06": 27.0}, {"note": "Its form is a separate and much higher structure.", "r²SCAN": 2.0, "LAK": 1.0, "HSE06": 2.0}, {"note": "Its form is shallow in r²SCAN, and may ionise in a larger cell.", "r²SCAN": 70.0, "LAK": 69.0, "HSE06": 61.0}, {"note": "Its form is shallow in r²SCAN, and may ionise in a larger cell.", "r²SCAN": 17.0, "LAK": 13.0, "HSE06": 13.0}, {"note": "Its form is shallow in r²SCAN, and may ionise in a larger cell.", "r²SCAN": 16.0, "LAK": 13.0, "HSE06": 12.0}, {"r²SCAN": 37.0, "LAK": 35.0, "HSE06": 34.0}]}, {"quantity": "¹¹⁵In's isotropic coupling at the metal with the most spin at charge 0 (with one electron trapped on metals), in MHz", "methods_and_checks": ["Plane-wave PAW DFT in VASP 6.6.1, with the potentials In_d, Ga_d_GW, Zn, O and H, at 450 eV, in a periodic amorphous cell of about 72 metal atoms, made self-consistent at the one k-point (¼, ¼, ¼). Each run begins with a rough one in PBEsol, which in a charged cell gives a BRMIX warning, as it starts from neutral atoms. Every run is a single point at a structure that r²SCAN relaxed in our DFT code, in a cell that a learned potential had quenched. A defect's structure is a minimum from a search about one site. It needn't be the lowest there, nor its charge the stable one. The cell has one defect for about 100 O, and a uniform background cancels any charge. Its O are matched to the perfect film's by the least movement, which also names any vacant site, and a distance from the defect is from the nearest of that site and its H. r²SCAN and LAK are meta-GGAs, and HSE06 is a screened hybrid. A hyperfine coupling, as ESR or ENDOR sees it, is between the cell's one unpaired electron and a nucleus, with the atoms at rest, scalar relativity and no spin–orbit coupling. It has an isotropic (Fermi contact) part and a dipolar one, and its principal values include both. The core's polarisation is included for O, and left out for the metals. The nuclear g-factors are 5.586 for ¹H, −0.758 for ¹⁷O, 1.231 for ¹¹⁵In, 1.344 for ⁶⁹Ga and 0.350 for ⁶⁷Zn, from PySCF's table. An atom's spin is that within its own sphere, so the atoms' spins add up to less than one, and H's small sphere holds only about 37% of a neutral H atom's. The spread is the share of the atoms over which the spin lies, by the participation ratio of their spins' sizes. The pattern's standard deviation is that in field of all the ESR lines together, resolved splittings included, from the couplings of all the cell's In, Ga and H, taken as those isotopes, over all directions, at a g of 2 and in a much greater field. It isn't one line's width, and where one nucleus gives most of it, ESR may see separate lines. In, Ga and Zn count as bonded to O within 2.65, 2.35 and 2.5 Å, and to H within 2.45, 2.2 and 2.25, and H to O within 1.3. Such a form is almost never the stable one, and many sites have none. Of about 2,100, 99% lay over the mean of the two neighbouring charges in HSE06, and a neutral H atom by 1.7 to 3.2 eV. In eight small radicals in r²SCAN, each element's largest principal values were on average within 3% of those of PySCF with all electrons. In another, whose spin lies in a p orbital of O, r²SCAN's isotropic part there was 50% too large, and HSE06's 4%. At a Zn with spin in its d shell, the core's term that is left out can exceed the isotropic coupling. In six defects' cells in r²SCAN, four k-points moved the largest isotropic coupling by at most 3%, though in three the gap closed, so a larger cell, which wasn't tried, might not hold the electron so. LAK's and HSE06's values are at r²SCAN's structure, and would differ at their own. No second code has repeated a film. Against the largest principal values at ten nuclei, of interstitial Zn in ZnSe, H in CaF₂, muonium in MgO and the radicals ZnH, GaO and InO, HSE06's median miss was 5%, with eight within 30%, which passes our bars of 15% and three quarters. r²SCAN's was 5%, and LAK's 6%. But the only Ga and In among them, in GaO and InO, were 46 and 68% too small in HSE06, 30 and 44% in r²SCAN, and 10 and 12% in LAK. We found no measured coupling of a vacancy, or in a film."], "members": [{"member": "cell 1, site 117, In 7 (4 O)", "note": "Its form is shallow in r²SCAN, and may ionise in a larger cell.", "r²SCAN": 1632.0, "LAK": 1651.0, "HSE06": 1757.0}, {"note": "Its form is a separate and much higher structure. Its form relaxes to another structure in HSE06."}, {"member": "cell 3, site 151, In 12 (5 O)", "note": "Its form is shallow in r²SCAN, and may ionise in a larger cell. Its form relaxes to another structure in HSE06.", "r²SCAN": 4591.0, "LAK": 4769.0, "HSE06": 5050.0}, {"member": "cell 4, site 117, In 17 (4 O)", "note": "Its form is shallow in r²SCAN, and may ionise in a larger cell.", "r²SCAN": 5056.0, "LAK": 5365.0, "HSE06": 5491.0}, {"member": "cell 5, site 154, In 9 (4 O)", "note": "Its form is shallow in r²SCAN, and may ionise in a larger cell.", "r²SCAN": 2885.0, "LAK": 2888.0, "HSE06": 3328.0}, {"member": "cell 7, site 80, In 4 (4 O)", "r²SCAN": 2145.0, "LAK": 2171.0, "HSE06": 2279.0}]}, {"quantity": "⁶⁷Zn's isotropic coupling at the metal with the most spin at charge 0 (with one electron trapped on metals), in MHz", "methods_and_checks": ["Plane-wave PAW DFT in VASP 6.6.1, with the potentials In_d, Ga_d_GW, Zn, O and H, at 450 eV, in a periodic amorphous cell of about 72 metal atoms, made self-consistent at the one k-point (¼, ¼, ¼). Each run begins with a rough one in PBEsol, which in a charged cell gives a BRMIX warning, as it starts from neutral atoms. Every run is a single point at a structure that r²SCAN relaxed in our DFT code, in a cell that a learned potential had quenched. A defect's structure is a minimum from a search about one site. It needn't be the lowest there, nor its charge the stable one. The cell has one defect for about 100 O, and a uniform background cancels any charge. Its O are matched to the perfect film's by the least movement, which also names any vacant site, and a distance from the defect is from the nearest of that site and its H. r²SCAN and LAK are meta-GGAs, and HSE06 is a screened hybrid. A hyperfine coupling, as ESR or ENDOR sees it, is between the cell's one unpaired electron and a nucleus, with the atoms at rest, scalar relativity and no spin–orbit coupling. It has an isotropic (Fermi contact) part and a dipolar one, and its principal values include both. The core's polarisation is included for O, and left out for the metals. The nuclear g-factors are 5.586 for ¹H, −0.758 for ¹⁷O, 1.231 for ¹¹⁵In, 1.344 for ⁶⁹Ga and 0.350 for ⁶⁷Zn, from PySCF's table. An atom's spin is that within its own sphere, so the atoms' spins add up to less than one, and H's small sphere holds only about 37% of a neutral H atom's. The spread is the share of the atoms over which the spin lies, by the participation ratio of their spins' sizes. The pattern's standard deviation is that in field of all the ESR lines together, resolved splittings included, from the couplings of all the cell's In, Ga and H, taken as those isotopes, over all directions, at a g of 2 and in a much greater field. It isn't one line's width, and where one nucleus gives most of it, ESR may see separate lines. In, Ga and Zn count as bonded to O within 2.65, 2.35 and 2.5 Å, and to H within 2.45, 2.2 and 2.25, and H to O within 1.3. Such a form is almost never the stable one, and many sites have none. Of about 2,100, 99% lay over the mean of the two neighbouring charges in HSE06, and a neutral H atom by 1.7 to 3.2 eV. In eight small radicals in r²SCAN, each element's largest principal values were on average within 3% of those of PySCF with all electrons. In another, whose spin lies in a p orbital of O, r²SCAN's isotropic part there was 50% too large, and HSE06's 4%. At a Zn with spin in its d shell, the core's term that is left out can exceed the isotropic coupling. In six defects' cells in r²SCAN, four k-points moved the largest isotropic coupling by at most 3%, though in three the gap closed, so a larger cell, which wasn't tried, might not hold the electron so. LAK's and HSE06's values are at r²SCAN's structure, and would differ at their own. No second code has repeated a film. Against the largest principal values at ten nuclei, of interstitial Zn in ZnSe, H in CaF₂, muonium in MgO and the radicals ZnH, GaO and InO, HSE06's median miss was 5%, with eight within 30%, which passes our bars of 15% and three quarters. r²SCAN's was 5%, and LAK's 6%. But the only Ga and In among them, in GaO and InO, were 46 and 68% too small in HSE06, 30 and 44% in r²SCAN, and 10 and 12% in LAK. We found no measured coupling of a vacancy, or in a film."], "members": [{"member": "cell 1, site 143, Zn 37 (2 O)", "note": "Its form is shallow in r²SCAN, and may ionise in a larger cell.", "r²SCAN": 765.0, "LAK": 801.0, "HSE06": 787.0}, {"note": "Its form is a separate and much higher structure."}]}]}